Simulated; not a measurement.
{"formula": "ScMo5", "space_group": "C2/m", "property": "electric field gradients and quadrupole couplings", "method": {"name": "r²SCAN", "program": "dft", "known_error": "In our tests on 74 crystals, 83 quadrupole couplings of various elements lay typically 10% from the measured ones, and within 25% four times in five, though small ones can be far off."}, "notes": ["The gradients are for atoms at rest. Vzz is the tensor's principal value of largest size. A coupling is the size of eQVzz/h, for the isotope's tabulated quadrupole moment Q (Stone, IAEA, INDC(NDS)-0833, 2021). A site's number counts its element's sites in the structure's order."], "caution": "Some of these results are doubtful; see the notes after them.", "structure": {"cell": {"a": 10.158, "b": 3.178, "c": 6.367, "beta": 108.51}, "sites": [["Sc", "2a", 0, 0, 0], ["Mo", "2c", 0, 0, 0.5], ["Mo", "4i", 0.3266, 0, 0.1699], ["Mo", "4i", 0.3266, 0, 0.6558]], "relaxed_in": "r²SCAN", "starting_structure": "a calculated one from the Alexandria database"}, "values": {"sites": {"Sc": {"Vzz_1e21_V_per_m2": -0.78, "asymmetry": 0.54, "Vzz_axis": "towards a neighbouring Mo", "isotope": "45Sc", "quadrupole_coupling_size_MHz": 4.16, "highest_NQR_line_MHz": 0.865}, "Mo1": {"Vzz_1e21_V_per_m2": -1.9, "asymmetry": 0.03, "isotope": "95Mo", "quadrupole_coupling_size_MHz": 1.01, "highest_NQR_line_MHz": 0.304}, "Mo2": {"Vzz_1e21_V_per_m2": 4.08, "asymmetry": 0.62, "isotope": "95Mo", "quadrupole_coupling_size_MHz": 2.17, "highest_NQR_line_MHz": 0.61}, "Mo3": {"Vzz_1e21_V_per_m2": -3.86, "asymmetry": 0.95, "isotope": "95Mo", "quadrupole_coupling_size_MHz": 2.05, "highest_NQR_line_MHz": 0.548}}}, "ground_state": {"method": "r²SCAN", "program": "dft", "energy_above_hull_meV_per_atom": 43, "magnetic_order": "none"}, "notes_on_the_results": {"notes": ["At Mo1, Mo2 and Mo3, a coarser mesh of k-points may change the gradient by up to a quarter, or by 0.04 × 10²¹ V/m² where it is small.", "Where the asymmetry is near 1, Vzz's sign and axis say little.", "The remaining notes are on the crystal's structure and ground state.", "Another structure of this formula, one from Alexandria in space group Cmmm, lies 21 meV per atom below the crystal."]}, "run_times": {"this_property": ["r²SCAN single point with electric field gradients, 2 runs (6 atoms): 7 s (1,920 k-points) and 23 s (3,888 k-points) on 16 vCPUs (AMD EPYC)."]}}